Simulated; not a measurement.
{"formula": "LiMg2Ag", "space_group": "Fm-3m", "property": "plasma frequency and Fermi velocity", "method": {"name": "r²SCAN", "program": "The DFT code and BoltzTraP2 26.3.1", "known_error": "In our tests on 28 metals, its plasma frequencies missed the measured ones by 13% in the median and were mostly too high, most of all in the magnets Fe and FeSn, at 1.7 and 2.6 times the measured."}, "notes": ["BoltzTraP2 interpolated the bands from 104 irreducible k-points. The sums over the Fermi surface are at 300 K, without spin–orbit coupling. The plasma frequency is Drude's, unscreened. All electrons are taken to have one mean free path λ, which isn't calculated. Correlations that make electrons heavier are left out."], "structure": {"cell": {"a": 6.642}, "sites": [["Li", "4a", 0, 0, 0], ["Mg", "8c", 0.25, 0.25, 0.25], ["Ag", "4b", 0.5, 0.5, 0.5]], "relaxed_in": "r²SCAN", "starting_structure": "a calculated one from the Open Quantum Materials Database"}, "values": {"plasma_frequency_eV": 7.68, "rms_fermi_velocity_1e5_m_per_s": 11.4, "resistivity_times_mean_free_path_1e-16_ohm_m2": 9.68}, "ground_state": {"method": "r²SCAN", "program": "dft", "energy_above_hull_meV_per_atom": 0, "magnetic_order": "none"}, "notes_on_the_results": {"notes": ["On their own k-mesh, these sums have 0.32 states per eV and atom at the Fermi level."]}, "run_times": {"this_property": ["r²SCAN single point with band energies, 3 runs (4 atoms, 9×9×9 k-mesh): from 8 s (bands at 45 k-points) to 31 s (bands at 320 k-points) on 4 vCPUs (Intel Xeon), summing to 49 s.", "BoltzTraP2, band interpolation and Boltzmann transport, 2 runs (4 atoms, 3 bands): 7 s (104 irreducible k-points) and 9 s (45 irreducible k-points) on 4 vCPUs (Intel Xeon).", "Together these used 4.3 vCPU-minutes."]}}